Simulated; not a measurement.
{"material": "amorphous La₀.₈Dy₀.₂O₁.₅ on 4H-SiC", "family": "amorphous insulators on GaN and silicon carbide", "design": {"channel": "4H-SiC", "host": "La", "guest": "Dy", "share": 0.2, "nitrogen": 0}, "what": "one cell of amorphous La₀.₈Dy₀.₂O₁.₅", "formula": "Dy7La29O54", "method": "Quenched from the melt with the learned potential PET-MAD, which also gave the vibrations, and relaxed with its cell in r²SCAN (our DFT code). The gap with vibrations is from one snapshot, so its difference from the gap at rest is noisy. A gap is at Γ. It passes over one filled level for every 20 anions, and up to as many empty ones that are spread over fewer than ten atoms. The optical permittivity is from r²SCAN in VASP.", "check_against_measurements": {"summary": "Barriers for holes were compared with 18 photoemission values from three groups, mostly of simple oxides on GaN. A change of insulator within one group's values was 0.63 eV off, against 1.03 eV for predicting no change, but among the metal oxides alone it was hardly better than predicting no change. Barriers for electrons failed the same check (1.6 eV off, no better than no change), and oxynitrides, the interface's own dipole and the other properties are unchecked.", "properties": {"barrier for holes": {"bar": "missed, with an error in a change of 0.63 eV, where 0.5 was allowed and predicting no change gives 1.03", "least_change_taken_as_resolved": "0.65 eV"}}, "failed": {"barrier for electrons": "an error in a change of 1.63 eV, against a bar of 0.50 and 1.60 for predicting no change"}}, "known_limit": "Against 12 measured cases on GaN and SiC, ten of this method's conduction edges were within about 0.8 eV, as often high as low. MgO's was about 3 eV too low, and that of an oxide of Al and Ti 1.5 eV too high. So a change in the barrier for electrons between insulators was no better than predicting none. Where our DFT code holds a lanthanide's 4f shell in the core, it uses pslibrary's PAW files with an added f projector. That projector was set by agreement with VASP, so a repeat in VASP isn't wholly independent.", "caveats": ["The learned potential treated Dy as Y. DFT has Dy with its 4f shell in the core, so the edges leave out any 4f levels.", "By our own rule, a cell is partly crystallised if its cations' strongest Bragg peak is over half a perfect crystal's. Glassy ones have 0.15 to 0.4 of it, and some lie between.", "The hybrid's gaps of these glasses can miss those of real films by about 2 eV either way. Silica's is 9.9 eV against a measured 8.9 (Afanas'ev and Stesmans, 2000), and MgO's barriers on GaN are 2.3 eV for holes and 0.1 for electrons, against a measured 1.2 and 2.8 (Supardan and colleagues, 2019)."], "quench_ps": 13.8, "partly_crystallised": true, "density_g_cm3": 6.666, "optical_permittivity_zz": 4.226, "gap_ev": {"r2scan": 3.801, "hse06": 4.798, "dielectric_dependent_pbe0": 5.417, "dielectric_dependent_pbe0_with_vibrations": 5.091}, "cations": {"Dy": {"anions_around": 6.0, "median_bond_angstrom": 2.287}, "La": {"anions_around": 6.414, "median_bond_angstrom": 2.456}}, "largest_force_left_ev_angstrom": 0.097, "structure_from_learned_potential": {"lattice_angstrom": [[11.537, 0.0, 0.0], [0.0, 11.537, 0.0], [0.0, 0.0, 11.537]], "sites_fractional": [["La", 0.5146, 0.7189, 0.2559], ["O", 0.2848, 0.3343, 0.0037], ["O", 0.0915, 0.3878, 0.7273], ["Dy", 0.5279, 0.9328, 0.7911], ["La", 0.2721, 0.7348, 0.8003], ["O", 0.6582, 0.8141, 0.3801], ["La", 0.5364, 0.6536, 0.9391], ["O", 0.111, 0.5341, 0.9719], ["O", 0.1248, 0.9047, 0.7838], ["O", 0.8822, 0.2455, 0.3122], ["O", 0.8784, 0.5574, 0.7792], ["La", 0.2911, 0.0189, 0.4361], ["O", 0.3358, 0.7133, 0.0001], ["O", 0.1301, 0.1618, 0.8326], ["La", 0.7609, 0.9637, 0.4724], ["La", 0.7508, 0.2971, 0.4829], ["O", 0.1237, 0.5062, 0.4503], ["La", 0.0335, 0.0016, 0.9498], ["Dy", 0.0303, 0.2133, 0.6737], ["O", 0.6334, 0.1219, 0.4561], ["O", 0.1719, 0.968, 0.0936], ["La", 0.2318, 0.6633, 0.4085], ["O", 0.8793, 0.1217, 0.5752], ["O", 0.677, 0.267, 0.6841], ["O", 0.1911, 0.361, 0.26], ["O", 0.38, 0.2152, 0.4063], ["O", 0.1191, 0.6783, 0.211], ["Dy", 0.4934, 0.5451, 0.6322], ["La", 0.7633, 0.1007, 0.7719], ["La", 0.2796, 0.3826, 0.7934], ["La", 0.9519, 0.6323, 0.0608], ["La", 0.4903, 0.2308, 0.9667], ["O", 0.9296, 0.8398, 0.0759], ["O", 0.8896, 0.7419, 0.5764], ["La", 0.0106, 0.5436, 0.6251], ["O", 0.8727, 0.5774, 0.2449], ["O", 0.9011, 0.4044, 0.0728], ["La", 0.8179, 0.1931, 0.1084], ["La", 0.7749, 0.6418, 0.4192], ["La", 0.2747, 0.5366, 0.096], ["O", 0.6642, 0.8309, 0.878], ["O", 0.1497, 0.0841, 0.3102], ["O", 0.6788, 0.3097, 0.9885], ["La", 0.4826, 0.4137, 0.3271], ["O", 0.8332, 0.0366, 0.9559], ["O", 0.6413, 0.6635, 0.5743], ["O", 0.6202, 0.5474, 0.7823], ["O", 0.5543, 0.8226, 0.0929], ["La", 0.051, 0.8676, 0.5915], ["La", 0.3621, 0.9068, 0.0717], ["La", 0.0619, 0.8732, 0.2405], ["O", 0.8972, 0.2518, 0.8126], ["O", 0.3872, 0.2094, 0.7812], ["O", 0.5042, 0.5209, 0.0845], ["O", 0.4621, 0.7616, 0.728], ["O", 0.3526, 0.3865, 0.597], ["Dy", 0.9982, 0.1288, 0.4082], ["La", 0.2149, 0.1905, 0.1485], ["La", 0.7042, 0.4741, 0.1334], ["La", 0.4882, 0.2188, 0.5986], ["O", 0.8685, 0.4661, 0.4825], ["O", 0.3559, 0.9377, 0.8757], ["O", 0.0237, 0.1772, 0.0672], ["O", 0.4126, 0.6582, 0.4983], ["O", 0.1465, 0.0686, 0.5874], ["O", 0.713, 0.0326, 0.1771], ["O", 0.0613, 0.2823, 0.4957], ["O", 0.1692, 0.8545, 0.4253], ["O", 0.6249, 0.5576, 0.307], ["La", 0.9919, 0.4282, 0.3071], ["Dy", 0.7385, 0.8865, 0.0451], ["Dy", 0.2285, 0.3429, 0.4532], ["La", 0.753, 0.4053, 0.8223], ["O", 0.1512, 0.6957, 0.6293], ["O", 0.4085, 0.005, 0.621], ["O", 0.5911, 0.0901, 0.8712], ["O", 0.4215, 0.9047, 0.3244], ["O", 0.3624, 0.578, 0.276], ["O", 0.3719, 0.5531, 0.7954], ["La", 0.0405, 0.3435, 0.9412], ["Dy", 0.2612, 0.0516, 0.7519], ["O", 0.5733, 0.397, 0.5051], ["La", 0.5095, 0.8229, 0.5335], ["O", 0.9418, 0.9456, 0.3935], ["La", 0.7512, 0.7129, 0.732], ["La", 0.5499, 0.0951, 0.2707], ["O", 0.7421, 0.6341, 0.0192], ["O", 0.4114, 0.1121, 0.1127], ["O", 0.6135, 0.2902, 0.2403], ["O", 0.673, 0.9271, 0.6516]]}, "structure_after_r2scan": {"lattice_angstrom": [[12.168, -0.138, 0.081], [-0.138, 11.226, -0.111], [0.081, -0.111, 10.999]], "sites_fractional": [["La", 0.5323, 0.7252, 0.2383], ["O", 0.2624, 0.3451, 0.9888], ["O", 0.0787, 0.3793, 0.7242], ["Dy", 0.5324, 0.9366, 0.8718], ["La", 0.291, 0.7501, 0.7691], ["O", 0.6591, 0.8276, 0.365], ["La", 0.5173, 0.6335, 0.9372], ["O", 0.0967, 0.5332, 0.9804], ["O", 0.1449, 0.9128, 0.7649], ["O", 0.8651, 0.2631, 0.291], ["O", 0.8636, 0.5697, 0.8054], ["La", 0.2891, 0.013, 0.4385], ["O", 0.3443, 0.7072, 0.0151], ["O", 0.1263, 0.1552, 0.8528], ["La", 0.7755, 0.9782, 0.4535], ["La", 0.7308, 0.3159, 0.4421], ["O", 0.1045, 0.4804, 0.4571], ["La", 0.0384, 0.9903, 0.9588], ["Dy", 0.0266, 0.1914, 0.6667], ["O", 0.6369, 0.1113, 0.4472], ["O", 0.1547, 0.9454, 0.1189], ["La", 0.2417, 0.6319, 0.4399], ["O", 0.9197, 0.0275, 0.6397], ["O", 0.7227, 0.248, 0.6451], ["O", 0.255, 0.3688, 0.2648], ["O", 0.4068, 0.1885, 0.405], ["O", 0.1388, 0.6253, 0.2432], ["Dy", 0.4909, 0.5453, 0.6292], ["La", 0.7704, 0.0712, 0.776], ["La", 0.2657, 0.3931, 0.7606], ["La", 0.9282, 0.6171, 0.0077], ["La", 0.4843, 0.2669, 0.9594], ["O", 0.9348, 0.8215, 0.0561], ["O", 0.8836, 0.7323, 0.5808], ["La", 0.9932, 0.5376, 0.6282], ["O", 0.9024, 0.6321, 0.248], ["O", 0.8825, 0.4191, 0.0644], ["La", 0.8099, 0.1983, 0.0965], ["La", 0.7705, 0.6558, 0.4113], ["La", 0.2644, 0.5329, 0.1066], ["O", 0.7093, 0.8765, 0.8761], ["O", 0.1765, 0.1383, 0.3301], ["O", 0.676, 0.3052, 0.9761], ["La", 0.4568, 0.3994, 0.3393], ["O", 0.8527, 0.035, 0.9736], ["O", 0.6263, 0.6656, 0.5656], ["O", 0.6129, 0.5285, 0.7833], ["O", 0.5427, 0.8735, 0.0639], ["La", 0.0395, 0.8618, 0.5926], ["La", 0.3401, 0.8978, 0.0954], ["La", 0.047, 0.8045, 0.2451], ["O", 0.8985, 0.2446, 0.8233], ["O", 0.3863, 0.2389, 0.7727], ["O", 0.495, 0.4675, 0.0666], ["O", 0.507, 0.7728, 0.7692], ["O", 0.3282, 0.4346, 0.545], ["Dy", 0.0, 0.1335, 0.3179], ["La", 0.2346, 0.1995, 0.1385], ["La", 0.685, 0.4645, 0.1319], ["La", 0.5161, 0.1879, 0.6089], ["O", 0.8599, 0.4795, 0.4651], ["O", 0.3496, 0.9424, 0.8899], ["O", 0.0298, 0.1836, 0.1143], ["O", 0.3814, 0.7017, 0.5753], ["O", 0.1999, 0.1519, 0.5982], ["O", 0.7281, 0.032, 0.1934], ["O", 0.02, 0.248, 0.4771], ["O", 0.1636, 0.8368, 0.4263], ["O", 0.6251, 0.5504, 0.3121], ["La", 0.9877, 0.4579, 0.2961], ["Dy", 0.7544, 0.8792, 0.0642], ["Dy", 0.2025, 0.3065, 0.4546], ["La", 0.7544, 0.3871, 0.8003], ["O", 0.1367, 0.6759, 0.645], ["O", 0.3976, 0.9989, 0.6202], ["O", 0.5787, 0.1164, 0.8219], ["O", 0.4228, 0.9078, 0.3137], ["O", 0.3878, 0.601, 0.2909], ["O", 0.3738, 0.5557, 0.7956], ["La", 0.0401, 0.3327, 0.9448], ["Dy", 0.2716, 0.0702, 0.7636], ["O", 0.5553, 0.3856, 0.5241], ["La", 0.521, 0.8433, 0.5456], ["O", 0.9512, 0.9502, 0.3657], ["La", 0.7316, 0.7232, 0.732], ["La", 0.5479, 0.0837, 0.2607], ["O", 0.6905, 0.6676, 0.0659], ["O", 0.4133, 0.1251, 0.0965], ["O", 0.6139, 0.2916, 0.2492], ["O", 0.6837, 0.9215, 0.6319]]}, "run_times": ["r²SCAN and HSE06 on the channel's crystal in our DFT code (8 atoms): 8 s on 16 vCPUs (Intel Xeon).", "melt, quench and vibrations of the glass with PET-MAD, 6 runs (90 atoms): 1,246 to 1,771 s each on 4 vCPUs (AMD EPYC).", "r²SCAN relaxation of the glass in our DFT code, 6 runs (90 atoms): 284 to 1,079 s each on 16 vCPUs (Intel Xeon).", "levels of the glass in our DFT code, once with HSE06 and twice with dielectric-dependent PBE0, 6 runs (90 atoms): 351 to 621 s each on 16 vCPUs (Intel Xeon).", "melt and quench of the insulator on the channel with PET-MAD, 10 runs (265 atoms): 593 to 5,757 s each on 16 vCPUs (AMD EPYC, Intel Xeon).", "r²SCAN relaxation of the stack in our DFT code, 10 runs (361 atoms): 213 to 1,081 s each on 16 vCPUs (Intel Xeon)."]}